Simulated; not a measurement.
{"formula": "C2H8N4O4Se", "space_group": "P-1", "property": "band gap under pressure", "method": {"name": "r²SCAN+rVV10, from cells of slightly less and more volume with the shape and atoms relaxed, at 0 K", "program": "dft", "known_error": "In our tests of r²SCAN on nine mostly stiff crystals without moments, the gap's dE/d ln V was on average 1.0 eV from the measured one and its dE/dP 7 meV per GPa, though a soft crystal's error per GPa can be many times that."}, "notes": ["Its molecules, chains or layers are only weakly bound to one another, so the modulus, and any slope per GPa, is rough.", "The remaining notes are on the crystal's structure and ground state.", "In a crystal of molecules, the gap in r²SCAN+rVV10 was typically 35 to 45% narrower than by G₀W₀ in our tests."], "caution": "Some of these results are doubtful; see the notes after them.", "structure": {"cell": {"a": 6.687, "b": 7.603, "c": 8.024, "alpha": 65.36, "beta": 80.52, "gamma": 71.7}, "sites": [["C", "2i", 0.0351, 0.4467, 0.3062], ["C", "2i", 0.2218, 0.7299, 0.5057], ["H", "2i", 0.0536, 0.3229, 0.9461], ["H", "2i", 0.0573, 0.1592, 0.6138], ["H", "2i", 0.1439, 0.9614, 0.2638], ["H", "2i", 0.1993, 0.6307, 0.1287], ["H", "2i", 0.2798, 0.496, 0.7534], ["H", "2i", 0.3053, 0.0469, 0.934], ["H", "2i", 0.4781, 0.8246, 0.371], ["H", "2i", 0.5265, 0.6434, 0.5879], ["O", "2i", 0.1727, 0.3524, 0.4213], ["O", "2i", 0.2662, 0.138, 0.0918], ["O", "2i", 0.3245, 0.9926, 0.8356], ["O", "2i", 0.4839, 0.6448, 0.1182], ["N", "2i", 0.0654, 0.5877, 0.1427], ["N", "2i", 0.0911, 0.854, 0.3737], ["N", "2i", 0.1615, 0.5915, 0.663], ["N", "2i", 0.4194, 0.7386, 0.4914], ["Se", "2i", 0.46, 0.2315, 0.1028]], "relaxed_in": "r²SCAN+rVV10", "starting_structure": "a measured one from the Crystallography Open Database"}, "values": {"gap_slope_with_pressure_meV_per_GPa": -100, "gap_slope_with_log_volume_eV": 1.68, "least_direct_gap_slope_with_log_volume_eV": 0.84, "hydrostatic_bulk_modulus_GPa": 16.8}, "ground_state": {"method": "r²SCAN+rVV10", "program": "dft", "energy_above_hull_meV_per_atom": 121, "band_gap_eV": 4.74, "magnetic_order": "none"}, "notes_on_the_results": {"notes": ["With 2% less and more volume (steps of 0.02 in ln V), and the shape and atoms relaxed, the pressure changes by +0.36 and −0.31 GPa, which is a bulk modulus of 16.8 GPa. Each 1% of volume changes a by 0.12%, b by 0.49% and c by 0.53%, and the angles too.", "The r²SCAN+rVV10 gap changes by −35 meV when squeezed and by +32 meV when stretched, so dE/d ln V is 1.68 eV and dE/dP is −100.1 meV per GPa.", "The least direct gap changes by −18 meV when squeezed and by +15 meV when stretched, so its dE/d ln V is 0.84 eV and its dE/dP is −50.0 meV per GPa.", "A slope of under 1 eV in the volume is within the method's error, so even its sign is unsure.", "The remaining notes are on the crystal's structure and ground state.", "Its volume ends 6% smaller than in the measured structure from which it began. The calculation leaves out thermal and zero-point expansion."]}, "run_times": {"this_property": ["r²SCAN+rVV10 relaxation in a fixed cell, 11 runs (38 atoms, 120 k-points): from 17 s (1 step) to 2.0 min (9 steps) on 16 vCPUs (Intel Xeon), summing to 10 min.", "r²SCAN+rVV10 single point with band energies, 3 runs (38 atoms, 36 k-points, bands at 79 k-points): 15 to 17 s each on 16 vCPUs (Intel Xeon), summing to 48 s.", "Together these used 2.9 vCPU-hours."]}}